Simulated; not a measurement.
{"formula": "KFe2S2", "space_group": "I4/mmm", "property": "magnetic ground state among collinear orders", "method": {"name": "r²SCAN", "program": "dft", "known_error": "On insulators without a U in our tests, it told rightly whether a magnet has a net moment or is an antiferromagnet in 124 of 135, missed measured ordered moments by 0.4 μB on average, and gave an order to 9 of 22 that really have none. Its competing phases and elements may have used any of our builds. Put on one zero, their energies agreed within 0.13 meV per atom in nine of ten, but about one magnetic run in fifty ended in another state."}, "notes": ["The moments are spins alone, and a site's is that within a sphere whose radius is about 0.4 of its atom's shortest bond.", "In square sheets of Fe in tetrahedra, r²SCAN gives moments that are too large, and often a gap. Real crystals with such sheets are mostly metals, with smaller moments or, as in FeSe and LiFeAs, no magnetic order.", "r²SCAN puts the magnetic metals Cr, Fe and Co too low in energy beside many of their compounds, so this crystal's energy above the hull may be too high."], "caution": "Some of these results are doubtful; see the notes after them.", "structure": {"cell": {"a": 3.773, "c": 13.571}, "sites": [["K", "2a", 0, 0, 0], ["Fe", "4d", 0, 0.5, 0.25], ["S", "4e", 0, 0, 0.3551]], "relaxed_in": "r²SCAN", "starting_structure": "a calculated one from the Materials Project"}, "values": {"magnetic_order": "antiferromagnetic", "kind_of_order_is_decided_in_this_method": false, "net_moment_μB_per_formula_unit": 0.0, "site_moments_μB": {"Fe": [2.97, -2.97], "S": [0.14, -0.14, 0.0]}, "list_of_orders_from_another_structure_or_filling": [{"order": "the ground state's order (spins opposed in 1/4 of the Fe–Fe pairs at 2.64 Å and none at 6.84 Å)", "energy_meV_per_magnetic_atom": -40}, {"order": "parallel spins", "energy_meV_per_magnetic_atom": 0}, {"order": "spins opposed in none of the Fe–Fe pairs at 2.64 Å and all at 6.84 Å", "energy_meV_per_magnetic_atom": 17.9}, {"order": "spins opposed in half of the Fe–Fe pairs at 2.64 Å and half at 6.84 Å", "energy_meV_per_magnetic_atom": 66}, {"order": "spins opposed in all of the Fe–Fe pairs at 2.64 Å and all at 6.84 Å", "energy_meV_per_magnetic_atom": 271}]}, "ground_state": {"method": "r²SCAN", "program": "dft", "energy_above_hull_meV_per_atom": 30}, "notes_on_the_results": {"notes": ["By their coarse meshes of k-points, the list's energies can be several meV off.", "The runs in the list of orders had another structure, spin state or filling of the orbitals than the ground state, so their energies don't measure the coupling of its spins.", "The magnetic order is undecided, since the states that were compared may fill their orbitals differently. The values are for the one that ends lowest. Spins are opposed in 1/4 of the Fe–Fe pairs at 2.67 Å and in half at 3.77 Å. The spins form (110) layers 2.7 Å apart, two up and two down.", "This is the lowest state found from 15 collinear starts. The list's distances and energies, per Fe, are from rougher runs with fewer k-points, on the structure to which parallel spins first relaxed. With the two compared states relaxed and with the full k-points, this state lies 79 meV per Fe below parallel spins. The list leaves out further states, from +172 up.", "This order drops a symmetry axis through the Fe ions, whose partly filled d level can then take a filling of its orbitals that parallel spins may have missed. So its difference from parallel spins may not be a coupling of the spins, and the order is in doubt.", "Parallel spins gain 23 meV per Fe by a distortion that changes the crystal's symmetry, to which an opposed order led, and the comparison allows for that.", "In its magnetic order, a distortion shifts atoms by up to 0.10 Å, which is averaged out in the structure that is given."]}}